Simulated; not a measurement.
{"formula": "Cu2BeSiS4", "space_group": "I-42m", "property": "point defect", "of": {"defect": "Tm on Cu's site"}, "method": {"name": "r²SCAN supercell at one k-point, searched from several starting structures in PBEsol, corrected for its size, and set against HSE06's band edges, with the 4f electrons of Tm held in the core, as many as Tm³⁺ has", "program": "VASP 6.6.1, with our DFT code for the band edges and the permittivity, and pydefect 0.10.1 for the correction", "known_error": "This sort of defect wasn't checked systematically, but donors' levels deeper than 0.1 eV were 0.4 eV from measured ones on average, and anion vacancies' 0.6 eV; any level at which the 4f shell of Tm gains or loses an electron is missing, and so is any charge that needs one; formation energies were 0.5 eV off for Schottky and Frenkel pairs, nearly all in halides, and a like calculation of neutral oxygen vacancies was 0.8 eV off."}, "notes": ["Charges from +2 to −4 were calculated, in a supercell of 48 atoms whose images lie 9.5 Å apart. There, at one mean-value k-point, away from Γ, VASP relaxed 30 defect structures with PBEsol, and then, with r²SCAN, the best at each charge that the defect held. A relaxation stops, often at its first step in the second functional, once it is predicted to gain under 4 meV more in the first or 8 meV in the second, and that gain is counted. One that runs out of steps may have up to 50 meV left. The size correction (after Kumagai and Oba) uses a static permittivity of 8.3 to 8.8 by axis.", "Only the nearest neighbours are listed, so longer bonds may be left out.", "The remaining notes are on the crystal's structure and ground state.", "r²SCAN puts Cu's and Ag's filled d levels too high, so such a compound's gap is typically 0.6 to 1.1 eV too narrow, and can close."], "caution": "Some of these results are doubtful; see the notes after them.", "structure": {"cell": {"a": 5.005, "c": 10.596}, "sites": [["Cu", "4d", 0, 0.5, 0.25], ["Be", "2a", 0, 0, 0], ["Si", "2b", 0, 0, 0.5], ["S", "8i", 0.2493, 0.2493, 0.1158]], "relaxed_in": "r²SCAN", "starting_structure": "a calculated one, made by putting other elements into a structure from the Materials Project or the Crystallography Open Database and relaxing it with the learned potential PET-OMat"}, "values": {"stable_charges": null, "transition_levels": null, "formation_energy_with_fermi_level_at_valence_band_top_eV": null, "formation_energy_with_fermi_level_in_mid_gap_eV": null}, "ground_state": {"method": "r²SCAN", "program": "our DFT code", "energy_above_hull_meV_per_atom": 35, "magnetic_order": "none"}, "notes_on_the_results": {"notes": ["The band edges are HSE06's, by our DFT code, 2.7 eV apart. Aligned by the mean electrostatic potential, HSE06's valence-band top lies 0.72 eV below r²SCAN's, and its conduction-band bottom 0.12 eV above r²SCAN's, whose gap is 1.88 eV with the supercell's settings. Unless it is said below, a deep level stays put while those edges move, so its depth changes by that edge's shift.", "The defect's levels aren't settled, since at a charge of −1, −2 and −4 the whole cell rearranged. Started from the same rearrangement, the perfect supercell gains nothing that matters in PBEsol, so the rearrangement is the defect's own, and reaches too far for this cell.", "The study goes on without counting those runs of the defect, so none of the numbers below is settled. That leaves no calculated state at a charge of −1 and −2, though one there may be stable. It may lie far lower, so any formation energy below may be far too high, and any charge beyond those that were calculated is a guess. As the Fermi level rises through the gap, the defect's charge goes from +2 to 0, then −3. (+2/0) lies 1.42 eV above the valence-band top and 1.29 eV below the conduction-band bottom. It takes more than one electron at once (negative U), and there the charge +1 lies 0.22 eV higher. (0/−3) isn't settled: at a charge of −1, a state that holds its hole may be missing. The charge of 0 may not be stable at all, since the state at a charge of −2 may lie lower.", "At a charge of +2, it has 4 S at 2.52 Å, where Cu had 4 S at 2.27 Å. At a charge of 0, it has 5 S at 2.52 to 2.66 Å and 1 Cu at 3.05 Å, where Cu had 4 S at 2.27 Å, and lies 0.5 Å off the site, and one S atom has moved 1.1 Å towards the defect's site. At a charge of −3, with one unpaired electron and 52% of the atoms' spin on one Si and one S, it has 5 S at 2.42 to 2.72 Å and 1 Si at 2.81 Å, where Cu had 4 S at 2.27 Å, and lies 0.7 Å off the site, and 2 S atoms have moved 1.2 to 1.3 Å off their sites.", "Formation energy, not settled: 4.21 eV with the Fermi level in mid-gap (1.50 eV at the valence-band top and 3.04 eV at the conduction-band bottom), under the conditions of growth that favour the defect most, with chemical potentials, counted from the elements at 0 K, of −4.54 eV for Tm and −0.03 eV for Cu, in equilibrium with solid Cu₄Si from our own calculations, solid SiS₂ from the Materials Project, solid Cu₅Si₂S₇ (structure by analogy) and solid Tm₃CuSiS₇ (structure by analogy). These energies put the crystal 20 meV per atom above its competing phases of other formulas, which is within the functional's error, so it is taken as level with them, which narrows the chemical potentials' range or fixes them.", "At a charge of +1 the defect can capture an electron from the conduction-band bottom, which frees 1.51 eV. Its luminescence isn't settled, since its levels aren't, so these numbers are only for information. The atoms then move, by 7.9 amu^½ Å in mass-weighted distance, and give 1.10 eV to phonons, so the emission peaks at 0.42 eV. Of that relaxation, 0.06 eV is the correction for the cell's size, mostly for the ions' polarisation beyond it. The motion and its forces are only those within the cell. By the forces that set off that motion, the phonons' mean energy is 11 meV, and so the Huang–Rhys factor is 104. That makes the band 0.25 eV wide at half its height in the cold, and 0.56 eV at 300 K. The two states' parabolas cross 0.04 eV up, which is the classical barrier to capture without light. Any error in HSE06's gap passes into these energies. This capture is at the level (+1/0), 1.20 eV above the valence-band top and 1.51 eV below the conduction-band bottom. That isn't among the levels above, since the state at a charge of +1 misses being stable by 0.22 eV where it comes nearest. In that state, with one unpaired electron and 57% of the atoms' spin on one Tm and one Si, it has 4 S at 2.52 Å, where Cu had 4 S at 2.27 Å.", "At a charge of −3 and −4 at least one starting structure didn't settle, or rearranged the whole cell, and is left out. The 4f electrons of Tm are held in the core, so any band edge, level or trapping that they would bring is left out.", "These further numbers aren't settled. States at a charge of −1, −2 and −4 aren't counted, since the whole cell rearranged. If they are counted, then by r²SCAN's own states, at +2, +1, 0, −1, −2, −3 and −4, the metastable (−1/−2) lies 1.21 eV below the conduction-band bottom, (0/−2) lies 0.78 eV below the conduction-band bottom, (−2/−4) lies 0.29 eV below the conduction-band bottom, (−2/−3) lies 0.27 eV inside the conduction band and the uncounted state at a charge of −1 misses being stable by 0.43 eV.", "The remaining notes are on the crystal's structure and ground state.", "The crystal lies 35 meV per atom above another structure of this formula, one from our own calculations in space group I-4."]}, "run_times": {"this_property": ["Our DFT code, r²SCAN single point (8 atoms, 75 k-points): 7 s on 4 vCPUs (AMD EPYC).", "Our DFT code, HSE06 single point with band energies (8 atoms, 75 k-points, bands at 4 k-points): 46 s on 16 vCPUs (AMD EPYC).", "Our DFT code, r²SCAN single point with band energies (8 atoms, 147 k-points, bands at 4 k-points): 11 s on 4 vCPUs (AMD EPYC).", "Our DFT code, r²SCAN DFPT Γ-point phonons, permittivity and Born charges with their ground state (8 atoms, 128 k-points, further k-points of its own for the field's response): 20 s on 16 vCPUs (AMD EPYC).", "pydefect, finite-size charge corrections, 31 runs: 2 s each on 4 vCPUs, summing to 62 s.", "Its runs, timed or not, include those on the perfect crystal, and any on an element, but not those behind its hull of competing phases."]}}